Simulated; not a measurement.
{"formula": "Na3Mn2HfS6", "space_group": "C2/m", "property": "magnetic ground state among collinear orders", "method": {"name": "r²SCAN", "program": "dft", "known_error": "On metals of V to Ni other than oxides and halides in our tests, it told rightly whether a magnet has a net moment or is an antiferromagnet in 82 of 96, made strong magnets' net moments 14% too large on average, and gave moments to 13 of 22 that have no magnetic order. Its competing phases and elements may have used any of our builds. Put on one zero, their energies agreed within 0.13 meV per atom in nine of ten, but about one magnetic run in fifty ended in another state."}, "notes": ["The moments are spins alone, and a site's is that within a sphere whose radius is about 0.4 of its atom's shortest bond.", "A label such as S2 counts that element's sites, in the structure's order.", "The values with spin–orbit coupling rest on a further run, with no atom moved and the spins started along c. All the others leave it out.", "Plain r²SCAN's moments in the antiferromagnetic metals that we tested were about right where the measured ones are large, but 1 to 2 μB too high where those are about 2 μB or less. Plain r²SCAN also gives moments, small or large, to many metals that have no magnetic order.", "Without a U, r²SCAN can turn an insulating sulfide or selenide with moments into a metal, as r²SCAN did GaV₄S₈ in our tests, though most such metals had no gap in HSE06 either."], "caution": "Some of these results are doubtful; see the notes after them.", "values": {"magnetic_order": "antiferromagnetic", "kind_of_order_is_decided_in_this_method": false, "net_moment_μB_per_formula_unit": 0.0, "site_moments_μB": {"Mn": [4.06, -4.06], "S2": [0.04, -0.04]}, "with_spin_orbit": {"sizes_of_spin_moments_μB": {"Mn": 4.06}}, "without_it_on_the_same_k_points": {"sizes_of_spin_moments_μB": {"Mn": 4.07}}, "list_of_orders": [{"order": "parallel spins", "energy_meV_per_magnetic_atom": 0}, {"order": "the ground state's order (spins opposed in none of the Mn–Mn pairs at 3.69 Å, all at 3.71 Å, all at 6.88 Å and none at 6.95 Å)", "energy_meV_per_magnetic_atom": 0.3}, {"order": "spins opposed in all of the Mn–Mn pairs at 3.69 Å, half at 3.71 Å, half at 6.88 Å and all at 6.95 Å", "energy_meV_per_magnetic_atom": 0.9}, {"order": "spins opposed in all of the Mn–Mn pairs at 3.69 Å, half at 3.71 Å, half at 6.88 Å and none at 6.95 Å", "energy_meV_per_magnetic_atom": 0.9}]}, "structure": {"cell": {"a": 6.533, "b": 10.88, "c": 6.955, "beta": 109.18}, "sites": [["Na", "2a", 0, 0, 0], ["Na", "4g", 0, 0.3344, 0], ["Mn", "4h", 0, 0.1706, 0.5], ["Hf", "2d", 0, 0.5, 0.5], ["S", "4i", 0.2299, 0, 0.7033], ["S", "8j", 0.2276, 0.3314, 0.7186]], "relaxed_in": "r²SCAN", "starting_structure": "a calculated one from the Alexandria database"}, "ground_state": {"method": "r²SCAN", "program": "dft", "energy_above_hull_meV_per_atom": 26}, "notes_on_the_results": {"notes": ["By their coarse meshes of k-points, the list's energies can be several meV off.", "The magnetic order is undecided, since the lowest states are too close to rank with confidence. One of them has a net moment of 9.0 μB per formula unit, and the values are for another. Spins are opposed in all of the Mn–Mn pairs at 3.70 Å and in none at 3.71 Å. The spins form alternating (100) layers, 3.1 Å apart.", "This is the lowest state found from 13 collinear starts. The list's distances and energies, per Mn, are from rougher runs with fewer k-points, on the structure relaxed from parallel spins. With the two compared states relaxed and with the full k-points, this state lies 2.0 meV per Mn below parallel spins. The list leaves out further states, from +1.3 up.", "The ground state's Fermi level lies about 0.4 eV below a gap of about 1.0 eV, with 2 holes between them for every 24 atoms."]}}